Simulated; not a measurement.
{"material": "amorphous In₆₈Zn₂₀Sn₁₂ oxide", "family": "amorphous oxide semiconductors", "design": {"base": "In", "second": "Zn", "second_percent": 20, "third": "Sn", "third_percent": 12, "fourth": null, "fourth_percent": 0}, "nominal_atomic_percent": {"In": 27.64, "O": 59.35, "Sn": 4.88, "Zn": 8.13}, "method": "One cell of this glass, which learned potentials quenched from the melt and DFT then relaxed. One cell's values scatter about the glass's. Springs kept the hot anions from pairing. So fast a quench leaves more disorder than a real glass has, and the composition may really crystallise or unmix. VASP then calculated the cells in r²SCAN+rVV10 at one k-point, without spin. A cell counts as relaxed if no force is over 0.15 eV/Å. A learned potential proposes how the ions follow a strain or a field, and directions in which it slides are pinned. That can leave one cell's modulus a fifth too high. The moduli are Voigt's averages, an upper bound. Neighbours are counted within 1.32 times the cation's usual distance to its three nearest anions, and their means are over the cations. The mean bond length averages each kind of bond's median. The formation energy is from the elements' crystals and molecules, whose runs had their own cutoff and k-meshes, with no correction. The electrons' responses are plain r²SCAN's. The spectrum is of independent electrons on a finer mesh, with the empty bands raised by HSE06's shift. Tauc's line is fitted where α is 30,000 to 200,000 per cm, and no gap is given where it ends well below the cells' lowest transitions. The index is at 633 nm, from ε∞ in a finite field, with that spectrum's dispersion.", "check_against_measurements": {"summary": "Against measurements on dense films and bulk glasses of oxides and oxynitrides, this method's mean error, and its root-mean-square error in a change, were: density 1% low and 5% (45 cases); Young's modulus 18% low and 21% (29 cases); index 1% high and 3% (34 cases); dielectric constant κ 3% low and 37% (76 cases); Tauc gap 13% low and 23% (31 cases, and 1 with no value). Over amorphous materials of all sorts, they were 1% high and 2% for 50 bond lengths, and 1% high and 13% for 53 coordination numbers. No formation energy or thermal conductivity was compared.", "properties": {"density": {"bar": "met", "least_change_taken_as_resolved": "12%"}, "Young's modulus": {"bar": "missed, with an error in a change of 21% (23% among films), against a bar of 11% and 64% for predicting no change", "least_change_taken_as_resolved": "26%"}, "refractive index": {"bar": "missed, with an error in a change of 4.1% among films, against a bar of 3.5% and 19% for predicting no change", "least_change_taken_as_resolved": "7%"}, "dielectric constant κ": {"bar": "missed, with an error in a change of 37% (45% among films), against a bar of 15% and 90% for predicting no change", "least_change_taken_as_resolved": "57%"}, "mean bond length": {"bar": "missed, with an error in a change of 2.7% among films, against a bar of 2% and 22% for predicting no change", "least_change_taken_as_resolved": "4%"}, "mean coordination number": {"bar": "missed, with an error in a change of 13% (15% among films), against a bar of 10% and 69% for predicting no change", "least_change_taken_as_resolved": "17%"}}}, "atoms_in_the_cell": {"In": 28, "O": 60, "Sn": 5, "Zn": 8}, "density_g_per_cm3": 6.721, "youngs_modulus_gpa": 99.229, "mean_coordination": 5.415, "mean_bond_length_angstrom": 2.126, "formation_energy_ev_per_atom": -1.75, "bulk_modulus_gpa": 116.819, "shear_modulus_gpa": 36.523, "failures": [], "structure_from_the_learned_potential": {"cubic_cell_side_angstrom": 10.94, "positions_angstrom": {"In": [[2.955, 7.197, 8.621], [9.268, 3.882, 10.569], [4.113, 1.87, 9.72], [9.72, 2.385, 5.18], [4.016, 5.876, 0.967], [7.307, 1.833, 8.0], [1.357, 1.741, 8.562], [1.122, 7.665, 1.273], [4.051, 8.981, 0.891], [1.061, 4.226, 2.052], [10.684, 4.333, 7.314], [6.54, 7.928, 3.334], [7.509, 10.72, 4.561], [6.638, 0.766, 0.57], [1.88, 2.566, 4.88], [7.146, 6.796, 0.296], [1.503, 4.691, 9.941], [7.101, 4.625, 7.19], [10.196, 7.221, 9.213], [10.282, 10.673, 7.029], [7.067, 4.323, 3.082], [5.275, 7.672, 6.507], [4.681, 10.166, 8.295], [1.552, 9.773, 9.823], [4.088, 5.246, 4.455], [7.878, 9.479, 8.894], [0.473, 10.47, 3.881], [9.542, 7.133, 3.256]], "O": [[3.563, 8.885, 6.887], [10.473, 7.139, 5.199], [4.394, 6.13, 7.612], [8.602, 0.335, 8.151], [10.609, 3.142, 1.149], [1.583, 5.399, 7.902], [3.035, 7.364, 2.157], [8.133, 7.522, 9.63], [2.864, 3.301, 8.933], [2.36, 6.627, 10.589], [5.587, 7.671, 1.445], [5.29, 2.552, 0.389], [7.62, 3.757, 9.177], [10.578, 5.603, 10.523], [4.967, 4.725, 2.542], [0.648, 1.798, 6.526], [5.41, 1.991, 3.47], [8.711, 3.238, 6.789], [5.44, 5.724, 10.43], [5.622, 3.066, 7.498], [2.045, 9.602, 0.918], [6.65, 1.069, 5.983], [2.674, 4.161, 0.762], [1.09, 8.134, 8.359], [3.576, 1.083, 5.173], [0.283, 0.006, 8.816], [0.14, 4.083, 5.279], [0.948, 9.844, 5.847], [7.718, 4.85, 0.999], [5.671, 9.877, 3.932], [10.662, 8.606, 10.848], [3.694, 8.973, 9.73], [10.688, 0.285, 1.34], [9.466, 5.971, 7.599], [8.555, 2.864, 3.478], [2.666, 9.937, 3.68], [5.868, 0.685, 9.378], [2.278, 4.306, 3.663], [9.488, 0.244, 5.133], [2.828, 1.605, 2.502], [7.864, 10.11, 10.876], [0.31, 6.126, 2.552], [8.036, 8.621, 4.772], [4.902, 10.802, 1.386], [7.79, 6.158, 3.746], [2.343, 6.805, 5.195], [3.258, 0.67, 7.909], [7.037, 6.56, 6.611], [6.101, 4.23, 5.065], [4.91, 7.193, 4.488], [0.241, 1.662, 3.64], [2.321, 0.963, 10.382], [6.3, 9.157, 7.59], [8.268, 0.065, 2.497], [10.678, 8.893, 2.71], [10.904, 3.285, 9.134], [9.433, 8.742, 7.553], [3.541, 3.654, 5.778], [8.28, 8.008, 1.788], [8.24, 2.107, 0.523]], "Sn": [[9.364, 9.641, 1.19], [5.232, 2.416, 5.525], [9.479, 1.745, 2.073], [8.785, 7.386, 6.25], [4.232, 0.297, 3.314]], "Zn": [[1.217, 7.946, 6.349], [3.414, 4.477, 7.514], [2.726, 10.599, 6.232], [3.144, 8.107, 3.999], [1.707, 0.684, 1.237], [6.329, 4.028, 10.634], [4.145, 2.968, 1.976], [0.916, 5.704, 4.577]]}}, "structure_relaxed_by_dft": {"cubic_cell_side_angstrom": 10.934, "positions_angstrom": {"In": [[2.977, 7.213, 8.591], [9.263, 3.893, 10.56], [4.135, 1.896, 9.697], [9.699, 2.385, 5.171], [4.017, 5.874, 0.972], [7.313, 1.833, 8.011], [1.373, 1.757, 8.557], [1.113, 7.65, 1.264], [4.039, 8.978, 0.893], [1.062, 4.201, 2.057], [10.676, 4.335, 7.298], [6.536, 7.927, 3.322], [7.496, 10.712, 4.576], [6.627, 0.767, 0.583], [1.88, 2.544, 4.857], [7.142, 6.787, 0.29], [1.509, 4.71, 9.928], [7.063, 4.626, 7.196], [10.197, 7.228, 9.202], [10.281, 10.673, 7.022], [7.056, 4.315, 3.089], [5.292, 7.689, 6.477], [4.698, 10.178, 8.278], [1.554, 9.768, 9.815], [4.081, 5.247, 4.466], [7.875, 9.476, 8.889], [0.477, 10.453, 3.876], [9.534, 7.117, 3.252]], "O": [[3.572, 8.873, 6.897], [10.472, 7.132, 5.196], [4.416, 6.129, 7.576], [8.611, 0.334, 8.149], [10.588, 3.15, 1.144], [1.584, 5.418, 7.887], [3.019, 7.343, 2.162], [8.132, 7.525, 9.627], [2.869, 3.322, 8.942], [2.378, 6.639, 10.569], [5.58, 7.67, 1.434], [5.278, 2.54, 0.412], [7.613, 3.757, 9.172], [10.58, 5.614, 10.522], [4.965, 4.727, 2.556], [0.664, 1.797, 6.513], [5.411, 1.981, 3.486], [8.688, 3.245, 6.778], [5.439, 5.707, 10.426], [5.588, 3.05, 7.531], [2.039, 9.591, 0.911], [6.629, 1.055, 6.01], [2.672, 4.166, 0.762], [1.1, 8.139, 8.354], [3.572, 1.062, 5.18], [0.311, 0.017, 8.792], [0.122, 4.078, 5.257], [0.941, 9.828, 5.837], [7.726, 4.851, 1.007], [5.656, 9.866, 3.957], [10.648, 8.609, 10.834], [3.721, 8.979, 9.718], [10.674, 0.287, 1.306], [9.469, 5.973, 7.596], [8.547, 2.867, 3.463], [2.654, 9.923, 3.667], [5.883, 0.685, 9.381], [2.289, 4.284, 3.657], [9.473, 0.246, 5.135], [2.803, 1.607, 2.531], [7.858, 10.115, 10.871], [0.302, 6.104, 2.549], [8.027, 8.619, 4.778], [4.902, 10.789, 1.407], [7.782, 6.147, 3.757], [2.354, 6.78, 5.202], [3.277, 0.693, 7.892], [7.035, 6.563, 6.619], [6.095, 4.217, 5.087], [4.91, 7.188, 4.473], [0.229, 1.65, 3.623], [2.349, 0.971, 10.376], [6.318, 9.181, 7.548], [8.262, 0.061, 2.503], [10.668, 8.881, 2.711], [10.901, 3.292, 9.124], [9.438, 8.741, 7.544], [3.526, 3.639, 5.776], [8.271, 7.995, 1.786], [8.222, 2.115, 0.518]], "Sn": [[9.355, 9.632, 1.189], [5.214, 2.403, 5.546], [9.471, 1.741, 2.06], [8.783, 7.381, 6.249], [4.224, 0.291, 3.323]], "Zn": [[1.188, 7.922, 6.344], [3.424, 4.476, 7.508], [2.711, 10.579, 6.243], [3.133, 8.095, 3.998], [1.704, 0.692, 1.225], [6.33, 4.009, 10.652], [4.118, 2.975, 1.981], [0.916, 5.694, 4.562]]}}, "run_times": ["melt and quench on the learned potential PET-MAD-S 1.6 (with VASP's single points, to correct its pressure), 6 runs (101 to 103 atoms): 2,581 to 7,199 s each on 16 vCPUs (AMD EPYC, Intel Xeon).", "r²SCAN+rVV10 relaxation in VASP, 6 runs (101 to 103 atoms): 1,036 to 12,819 s each on 16 vCPUs (AMD EPYC, Intel Xeon).", "r²SCAN response to a field in VASP, 4 runs (101 to 103 atoms): 2,747 to 3,910 s each on 16 vCPUs (AMD EPYC).", "r²SCAN+rVV10 force constants in VASP, 4 runs (101 to 103 atoms): 1,185 to 3,098 s each on 16 vCPUs (AMD EPYC).", "r²SCAN+rVV10 elastic constants in VASP, 6 runs (101 to 103 atoms): 2,211 to 4,219 s each on 16 vCPUs (AMD EPYC, Intel Xeon).", "HSE06 levels in VASP, 4 runs (101 to 103 atoms): 336 to 478 s each on 16 vCPUs (AMD EPYC).", "r²SCAN optical spectrum in VASP, 4 runs (101 to 103 atoms): 1,287 to 2,620 s each on 16 vCPUs (AMD EPYC, Intel Xeon)."]}